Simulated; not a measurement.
{"material": "CuAu3", "structure_type": "space group Pm-3m", "space_group": "Pm-3m (221)", "method": "Plane-wave PAW DFT, on a perfect, fully ordered crystal. r²SCAN, PBEsol and RPBE each relaxed it at 0 K within its space group, and searched its primitive cell for a lower electronic or magnetic state. Each keeps its own lattice. The main method is r²SCAN, whose lattice and moments any further method takes, with no such search. Spin–orbit coupling is left out unless it's named. The linearised Boltzmann equation was solved with harmonic phonons and their couplings from density-functional perturbation theory. It leaves out thermal expansion, anharmonicity, defects, and scattering by other electrons or by spins. A mean resistivity is that of the mean conductivity. A mean free path is the Fermi surface's ρλ over the resistivity, unless it's weighted by the current.", "lab_check": "This method missed its lab check. At room temperature the main method differed from the measured phonon-limited resistivities of 10 compounds by a factor of 1.6 on average (7 too low). Studies of one compound can differ by 70%. It differed from 16 less certain values, most of which include defects' resistance, by a factor of 1.9 on average (15 too low).", "conventional_cell_by_method": {"r²SCAN": {"a_A": 4.0097}, "PBEsol": {"a_A": 3.974}, "RPBE": {"a_A": 4.087}}, "primitive_cell_in_r²SCAN": {"vectors_A": [[4.0097, 0.0, 0.0], [0.0, 4.0097, 0.0], [0.0, 0.0, 4.0097]], "fractional_sites": [["Cu", 0.0, 0.0, 0.0], ["Au", 0.0, 0.5, 0.5], ["Au", 0.5, 0.0, 0.5], ["Au", 0.5, 0.5, 0.0]]}, "by_method": {"r²SCAN": {"resistivity_uohm_cm": {"295 K": 4.92, "373 K": 6.26, "673 K": 11.2}, "at_295_K": {"mean_free_path_nm": 20.8, "current_weighted_mean_free_path_nm": 22.9}, "on_the_0_K_Fermi_surface": {"electron_phonon_coupling": 0.233, "transport_coupling": 0.242, "log_mean_phonon_meV": 8.4, "squared_plasma_energy_eV2": 55.9}}, "PBEsol": {"resistivity_uohm_cm": {"295 K": 4.83, "373 K": 6.09, "673 K": 10.5}, "at_295_K": {"mean_free_path_nm": 22.5, "current_weighted_mean_free_path_nm": 25.4}, "on_the_0_K_Fermi_surface": {"electron_phonon_coupling": 0.192, "transport_coupling": 0.209, "log_mean_phonon_meV": 8.84, "squared_plasma_energy_eV2": 48.3}}, "RPBE": {"resistivity_uohm_cm": {"295 K": 5.2, "373 K": 6.6, "673 K": 11.9}, "at_295_K": {"mean_free_path_nm": 19.7, "current_weighted_mean_free_path_nm": 21.4}, "on_the_0_K_Fermi_surface": {"electron_phonon_coupling": 0.234, "transport_coupling": 0.239, "log_mean_phonon_meV": 8.09, "squared_plasma_energy_eV2": 52.6}}, "r²SCAN with spin–orbit coupling": {"resistivity_uohm_cm": {"295 K": 6.13, "373 K": 7.76, "673 K": 13.7}, "at_295_K": {"mean_free_path_nm": 18.0, "current_weighted_mean_free_path_nm": 20.2}, "on_the_0_K_Fermi_surface": {"electron_phonon_coupling": 0.244, "transport_coupling": 0.256, "log_mean_phonon_meV": 8.3, "squared_plasma_energy_eV2": 47.6}}}, "mean_resistivity_at_295_K": {"range_across_methods_as_percent_of_their_mean": 25.0, "over_copper's_in_the_same_functional": {"r²SCAN": 2.97, "PBEsol": 2.98, "RPBE": 2.79, "r²SCAN with spin–orbit coupling": 3.69}}, "convergence_in_r²SCAN_at_295_K": {"meshes": {"electrons": [16, 16, 16], "phonons": [4, 4, 4], "scattering": [16, 16, 16]}, "compared_with": "only a scattering mesh of half the divisions", "largest_change_of_the_resistivity_along_an_axis_percent": -0.8}, "run_times": ["r²SCAN relaxation of the crystal, with a search for lower electronic states, in the DFT code (4 atoms): 25 s on 32 vCPUs (Intel Xeon).", "PBEsol relaxation of the crystal, with a search for lower electronic states, in the DFT code (4 atoms): 19 s on 32 vCPUs (Intel Xeon).", "RPBE relaxation of the crystal, with a search for lower electronic states, in the DFT code (4 atoms): 14 s on 32 vCPUs (AMD EPYC).", "r²SCAN phonons and phonon-limited resistivity, in the DFT code, 2 runs (4 atoms): 474 to 950 s each on 32 vCPUs (AMD EPYC 9755, Intel Xeon).", "PBEsol phonons and phonon-limited resistivity, in the DFT code, 2 runs (4 atoms): 169 to 467 s each on 32 vCPUs (AMD EPYC).", "RPBE phonons and phonon-limited resistivity, in the DFT code, 2 runs (4 atoms): 422 to 474 s each on 32 vCPUs (AMD EPYC 9755, Intel Xeon).", "r²SCAN with spin–orbit coupling phonons and phonon-limited resistivity, in the DFT code, 2 runs (4 atoms): 2,408 to 3,462 s each on 32 vCPUs (AMD EPYC 9755)."]}